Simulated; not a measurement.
{"formula": "TaNi3Pt4", "space_group": "I4/mmm", "property": "surface energy and work function", "of": {"face": "(1 1 4)", "termination": "TaNi3Pt4, with TaNi3Pt4 at 2.20 Å beneath it as cut"}, "method": {"name": "r²SCAN on a slab", "program": "dft", "known_error": "In our r²SCAN tests on four faces of Fe and Ni, work functions were 0.25 to 1.0 eV too low, and Fe's mean surface energy matched measurement; other magnets' are untested."}, "notes": ["Those differ slightly, which adds to the error of any difference between the runs, and can by itself fail a check.", "The slab was started in the crystal's magnetic order, and no other was tried at the face.", "The surface stress is rough: in our test on one face of a metal, it went from 0.8 to 1.9 N/m with the mesh and the thickness.", "The moments are sizes, for each element's outermost atoms, however deep those lie. Each is within a sphere whose radius is about 0.4 of its atom's shortest bond, so a change in that bond at the face changes the value by that alone.", "The slab is bare and stoichiometric. A learned potential (PET-OMat) chose its cut and starting positions, from which r²SCAN relaxed it. A reconstruction may have been missed, and no other thickness was tried.", "The values leave out spin–orbit coupling.", "The remaining notes are on the crystal's structure and ground state.", "r²SCAN can give a metal moments that are too large, or that the real one lacks, and can choose the wrong order."], "caution": "The crystal's structure or ground state is in some doubt; see the notes after the results.", "structure": {"cell": {"a": 3.867, "c": 14.806}, "sites": [["Ta", "2a", 0, 0, 0], ["Ni", "2b", 0, 0, 0.5], ["Ni", "4e", 0, 0, 0.2535], ["Pt", "8g", 0, 0.5, 0.1267]], "relaxed_in": "r²SCAN", "starting_structure": "a calculated one from the Alexandria database", "slab": {"atoms": 48, "thickness_A": 13.2, "surface_cell": {"a": 5.45, "b": 9.61, "gamma": 106.5}}}, "values": {"surface_energy_J_per_m2": 1.96, "work_function_eV": 5.09, "tensile_surface_stress_averaged_over_directions_N_per_m": 2.9, "outer_atoms_move_out_from_slab_middle_A": {"Ni": -0.04, "Pt": {"least": -0.05, "greatest": 0.06}, "Ta": -0.14}, "moment_within_spheres_of_topmost_atoms_μB": {"Ni": {"least": 0.28, "greatest": 1.09}}, "their_moment_within_spheres_in_the_crystal_μB": {"Ni": {"least": 0.32, "greatest": 0.83}}}, "ground_state": {"method": "r²SCAN", "program": "dft", "energy_above_hull_meV_per_atom": 29, "magnetic_order": "antiferromagnetic", "kind_of_order_is_decided_in_this_method": false}, "notes_on_the_results": {"notes": ["The cut breaks 23.9 Ni–Pt (2.62 to 2.69 Å), 8.0 Pt–Pt (2.74 Å), 8.0 Ta–Pt (2.69 Å), 4.0 Ni–Ni (2.74 Å) and 4.0 Ta–Ni (2.74 Å) bonds per nm², for the two new faces together.", "The remaining notes are on the crystal's structure and ground state.", "The magnetic order is undecided, since the lowest states are too close to rank with confidence.", "In its magnetic order, a distortion strains the crystal by up to 0.3%, which is averaged out in the structure that is given."]}, "run_times": {"this_property": ["The learned potential PET-OMat, first guess at the structure, which DFT may not use (16 atoms): 8 s on 4 vCPUs (Intel Xeon).", "The learned potential PET-OMat, screening and relaxations of candidate slabs, 3 runs (at most 96 atoms): from 45 s (1 face) to 3.6 min (13 faces) on 16 vCPUs (AMD EPYC), summing to 5.2 min.", "r²SCAN relaxation in a fixed cell (48 atoms, 28 k-points, spin-polarised, cell with vacuum, 5 steps): 15 min on 16 vCPUs (AMD EPYC).", "r²SCAN relaxation in a fixed cell (32 atoms, 49 k-points, spin-polarised, cell with vacuum, 4 steps): 7 s on one H100 GPU.", "r²SCAN single point, 3 runs (spin-polarised): from 79 s (16 atoms, 900 k-points) to 7.1 min (48 atoms, 60 k-points, cell with vacuum) on 16 vCPUs (AMD EPYC), summing to 11 min.", "r²SCAN single point (32 atoms, 100 k-points, spin-polarised, cell with vacuum): 9 s on one H100 GPU.", "r²SCAN relaxation in a fixed cell, with its SCF unconverged (48 atoms, 25 k-points, spin-polarised, cell with vacuum): 71 min on 16 vCPUs (Intel Xeon).", "r²SCAN relaxation in a fixed cell (48 atoms, 25 k-points, spin-polarised, cell with vacuum, 5 steps): 2.3 h on 32 vCPUs (Intel Xeon).", "r²SCAN single point, 3 runs (spin-polarised): from 2.1 min (16 atoms, 882 k-points) to 5.6 min (48 atoms, 49 k-points, cell with vacuum) on 16 vCPUs, summing to 12 min.", "r²SCAN relaxation in a fixed cell (48 atoms, 25 k-points, spin-polarised, cell with vacuum, 5 steps): 10 min on 16 vCPUs (Intel Xeon).", "Together these used 106 vCPU-hours and 16 s of an H100.", "These runs were for 4 cuts of its faces together."]}}